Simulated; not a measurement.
{"material": "amorphous SiO₂/largely crystalline HfO₂ with an oxide layer of 50% Ag and 50% Ge", "family": "dipole layers between amorphous silica and largely crystalline hafnia", "design": {"dopant": "Ag", "codopant": "Ge", "share": 50}, "added_cations_1e14_per_cm2": {"Ag": 3.63, "Ge": 3.63}, "method": "Learned potentials made this structure. NEP89 quenched the two films, and PET-MAD relaxed them, and then, with every mass set to 25 u, melted the middle of the stack at 5000 K, held it at 3200 K for 4.5 ps, cooled it to 1400 K in 9 ps and then to 100 K, and relaxed it. r²SCAN at 500 eV (PAW, Γ point, dipole correction) then relaxed it for up to 12 steps, towards 0.12 eV/Å. Atoms tagged 0 stayed where the potentials put them, and those tagged 2 moved as one body. The undoped stacks' and crystalline oxides' values were calculated beforehand in the DFT code, with the same PAW files. A threshold shift is the vacuum step of a blank, which is the same stack with a layer of HfO₂, less this stack's.", "check_against_measurements": "This method missed its check: for six elements, differences between mean shifts were 0.32 V off, where 0.25 was allowed and predicting no change gives 0.44. That supports a large change's direction, and not its size. The other quantities are unchecked. No measured shift was compared for Ag. No measured shift was compared for Ge.", "limits": "There is no silicon channel, gate metal or fixed charge, and the layer was put at the interface by hand. The potentials have no explicit long-range electrostatics. PET-MAD's energies favour large dipoles more than r²SCAN's do, so it probably exaggerates differences between layers. The slab's free faces can set its gap. The melt's height is fixed by an assumed volume for each oxide, which the added thickness mostly repeats.", "note": "This is one small glass. Its step scatters from glass to glass by 0.6 to 1.2 V, depending on the layer, so only the mean of many is a prediction. A state's shares are as the DFT code divides it among the atoms, and another division would give other shares.", "zero_of_the_shifts": "The blank only adds HfO₂ to HfO₂, which should shift nothing, yet its vacuum step lies 0.26 ± 0.05 V from that of the stack with no layer, for an unknown cause. So the zero of these shifts is unsure by about that much, and those from the blank were mostly more negative than the measured ones.", "threshold_shift_of_all_cells_V": {"mean": -0.768, "standard_error": 0.079, "cells": 123, "mean_from_the_stack_with_no_layer": -0.512}, "r2SCAN": {"vacuum_step_hafnia_less_silica_eV": -0.266, "slab_gap_eV": 2.099, "highest_filled_state_shares": {"O": 0.48, "Si": 0.0, "Hf": 0.01, "Ag": 0.49, "Ge": 0.01}, "lowest_empty_state_shares": {"O": 0.39, "Si": 0.03, "Hf": 0.02, "Ag": 0.53, "Ge": 0.03}, "threshold_shift_V": -1.378, "largest_force_left_eV_per_angstrom": 0.118, "dopants": {"Ag": {"effective_coordination_number": 2.64, "oxygen_bond_angstrom": 2.281, "share_of_its_oxygens_on_Si": 0.2, "share_of_its_oxygens_on_Hf": 0.7}, "Ge": {"effective_coordination_number": 4.37, "oxygen_bond_angstrom": 1.814, "share_of_its_oxygens_on_Si": 0.07, "share_of_its_oxygens_on_Hf": 0.73}}, "Si_O_Si_bridges": 47, "oxygens_on_one_Si": 2, "O_O_bonds": 0}, "structure_from_the_learned_potentials": {"cell_angstrom": [10.5, 10.5, 29.0], "elements": "O O O O O O Si Si Si O O O Si O Si Si Si Si O O O O O Si O O O Si O O Si O O O Si O O O Si O O Si O O O O O Si Si O Si O O O O O Si O O Si O Si O Si Si Si O O Si O O O O Hf Hf O Hf Hf O O Hf O O O Hf O O O O O O O Hf O Hf O O O O O Hf Hf O O O Hf Hf Hf O Hf O Hf O O O Hf O Hf O O O O O Hf O O O O O Hf O O Hf O Hf O O O Hf O O Hf Hf O O O O O O Ag Ge O O O Ge Ag Ge O O Ge Ag Ag", "tags": "110011000000110100011000011101011011011011000001000010111000010101010111122221121222212121222121212221222112111121121212212111122212111111112212111111111111111111", "positions_angstrom": [[0.761, 5.307, 12.238], [2.919, 5.45, 10.615], [2.245, 6.961, 6.072], [9.739, 0.756, 5.286], [9.703, 1.399, 9.677], [5.347, 10.399, 10.832], [4.377, 3.445, 6.854], [8.325, 4.834, 6.634], [2.793, 5.748, 7.001], [3.972, 4.904, 6.221], [1.731, 2.239, 8.924], [9.006, 8.667, 5.613], [5.018, 0.132, 12.427], [4.027, 9.354, 12.794], [6.05, 4.673, 8.862], [8.596, 0.709, 10.661], [5.438, 9.182, 6.69], [8.047, 7.608, 6.41], [8.058, 1.578, 7.056], [1.244, 1.124, 11.258], [3.596, 7.914, 10.608], [2.16, 9.079, 7.823], [0.265, 2.458, 6.862], [9.608, 6.411, 8.645], [4.755, 3.789, 8.414], [6.926, 3.931, 10.013], [2.802, 6.852, 12.846], [0.604, 10.126, 11.368], [3.973, 8.956, 6.014], [8.616, 4.3, 11.991], [6.451, 1.424, 6.934], [7.735, 1.86, 11.432], [3.248, 4.132, 12.741], [10.213, 9.863, 7.493], [10.01, 4.813, 11.283], [0.221, 3.578, 10.535], [1.187, 9.284, 5.415], [5.432, 6.004, 9.639], [4.469, 3.06, 13.085], [9.506, 5.06, 7.747], [9.584, 5.979, 10.215], [2.402, 5.384, 12.15], [5.422, 9.258, 8.333], [1.712, 4.614, 7.472], [3.032, 2.526, 6.74], [6.487, 8.022, 6.284], [5.645, 2.652, 6.222], [3.871, 6.487, 9.807], [9.346, 2.083, 6.196], [3.34, 6.514, 8.313], [2.411, 8.58, 6.287], [6.914, 4.845, 7.481], [7.636, 10.245, 9.779], [8.411, 7.38, 8.019], [0.65, 9.41, 9.949], [9.521, 10.331, 11.742], [0.62, 2.1, 10.089], [0.404, 7.352, 8.416], [8.251, 6.157, 5.697], [1.647, 2.975, 7.495], [6.047, 0.08, 6.13], [3.023, 8.294, 12.092], [5.942, 1.275, 8.467], [7.275, 3.436, 11.527], [10.173, 9.781, 5.872], [6.046, 10.395, 9.367], [8.738, 3.546, 5.712], [4.253, 1.571, 12.428], [0.667, 8.96, 8.437], [4.228, 2.822, 14.66], [1.542, 9.125, 12.297], [2.12, 4.606, 16.369], [7.443, 6.752, 17.943], [2.081, 4.439, 22.182], [9.078, 4.433, 22.188], [0.329, 0.298, 21.89], [0.334, 7.022, 23.283], [7.27, 8.101, 19.549], [5.573, 9.434, 20.018], [7.332, 5.548, 21.903], [9.131, 0.275, 18.32], [7.332, 0.299, 21.897], [5.584, 5.879, 23.714], [0.314, 3.019, 21.699], [3.83, 1.77, 23.283], [0.287, 9.534, 18.003], [2.079, 0.63, 23.7], [2.026, 4.176, 19.99], [5.578, 3.067, 23.668], [2.047, 9.465, 19.92], [2.089, 8.322, 23.646], [3.848, 8.272, 21.695], [0.326, 1.771, 23.282], [2.084, 1.644, 19.827], [3.839, 7.024, 23.283], [2.097, 0.652, 16.077], [9.085, 8.32, 23.66], [9.046, 6.972, 19.933], [2.085, 5.883, 23.706], [2.073, 3.069, 23.649], [5.585, 9.684, 22.179], [0.348, 8.134, 19.578], [9.081, 0.624, 23.708], [3.834, 0.299, 21.888], [5.589, 8.321, 23.658], [7.325, 2.694, 19.633], [3.766, 8.17, 19.482], [5.584, 4.434, 22.191], [2.095, 6.937, 19.937], [3.769, 2.937, 19.528], [0.13, 6.125, 15.318], [2.678, 2.633, 15.878], [5.576, 0.624, 23.706], [3.934, 9.875, 18.17], [0.3, 6.759, 18.076], [7.328, 1.77, 23.29], [5.581, 1.586, 19.17], [9.08, 9.684, 22.181], [5.652, 0.39, 16.404], [9.087, 5.877, 23.712], [3.838, 3.02, 21.702], [0.689, 2.949, 15.2], [3.836, 5.546, 21.898], [2.013, 0.362, 18.202], [0.262, 1.537, 17.997], [5.596, 4.029, 20.054], [9.046, 1.593, 19.88], [9.072, 3.068, 23.666], [7.326, 3.017, 21.705], [2.083, 9.688, 22.175], [9.096, 9.465, 19.965], [0.331, 5.545, 21.897], [5.788, 5.335, 18.26], [0.288, 4.276, 18.003], [0.336, 2.833, 19.58], [9.266, 4.202, 20.094], [8.421, 10.109, 15.585], [3.327, 7.156, 17.722], [2.097, 5.606, 18.368], [5.478, 6.945, 19.545], [0.328, 8.27, 21.697], [7.337, 7.024, 23.29], [9.113, 5.574, 18.507], [7.338, 8.269, 21.7], [7.446, 2.173, 14.966], [7.236, 9.741, 18.214], [6.054, 4.222, 16.512], [7.475, 4.304, 18.525], [3.902, 4.597, 18.343], [9.487, 8.026, 15.631], [6.909, 0.478, 15.176], [5.945, 3.578, 12.497], [3.249, 2.127, 17.71], [8.899, 4.379, 16.303], [7.502, 3.257, 16.387], [1.613, 9.825, 14.541], [0.247, 4.492, 16.01], [6.205, 0.087, 13.549], [7.855, 1.959, 17.64], [5.597, 0.048, 18.21], [2.027, 7.208, 15.807], [9.931, 1.167, 15.213]]}, "structure_after_r2SCAN": {"cell_angstrom": [10.5, 10.5, 29.0], "elements": "O O O O O O Si Si Si O O O Si O Si Si Si Si O O O O O Si O O O Si O O Si O O O Si O O O Si O O Si O O O O O Si Si O Si O O O O O Si O O Si O Si O Si Si Si O O Si O O O O Hf Hf O Hf Hf O O Hf O O O Hf O O O O O O O Hf O Hf O O O O O Hf Hf O O O Hf Hf Hf O Hf O Hf O O O Hf O Hf O O O O O Hf O O O O O Hf O O Hf O Hf O O O Hf O O Hf Hf O O O O O O Ag Ge O O O Ge Ag Ge O O Ge Ag Ag", "tags": "110011000000110100011000011101011011011011000001000010111000010101010111122221121222212121222121212221222112111121121212212111122212111111112212111111111111111111", "positions_angstrom": [[0.762, 5.367, 12.17], [2.941, 5.46, 10.586], [2.245, 6.961, 6.072], [9.739, 0.756, 5.286], [9.703, 1.404, 9.659], [5.304, 10.408, 10.767], [4.377, 3.445, 6.854], [8.325, 4.834, 6.634], [2.793, 5.748, 7.001], [3.972, 4.904, 6.221], [1.731, 2.239, 8.924], [9.006, 8.667, 5.613], [5.009, 0.176, 12.349], [4.023, 9.401, 12.744], [6.05, 4.673, 8.862], [8.59, 0.719, 10.644], [5.438, 9.182, 6.69], [8.047, 7.608, 6.41], [8.058, 1.578, 7.056], [1.234, 1.133, 11.252], [3.629, 7.932, 10.568], [2.16, 9.079, 7.823], [0.265, 2.458, 6.862], [9.608, 6.411, 8.645], [4.755, 3.789, 8.414], [7.002, 3.938, 9.938], [2.839, 6.872, 12.791], [0.589, 10.137, 11.349], [3.973, 8.956, 6.014], [8.616, 4.314, 11.976], [6.451, 1.424, 6.934], [7.732, 1.882, 11.387], [3.171, 4.114, 12.687], [10.213, 9.863, 7.493], [10.004, 4.828, 11.27], [0.213, 3.586, 10.526], [1.187, 9.284, 5.415], [5.448, 6.007, 9.63], [4.486, 3.111, 12.943], [9.506, 5.06, 7.747], [9.561, 5.984, 10.202], [2.392, 5.413, 12.107], [5.422, 9.258, 8.333], [1.712, 4.614, 7.472], [3.032, 2.526, 6.74], [6.487, 8.022, 6.284], [5.645, 2.652, 6.222], [3.893, 6.499, 9.796], [9.346, 2.083, 6.196], [3.34, 6.514, 8.313], [2.411, 8.58, 6.287], [6.914, 4.845, 7.481], [7.635, 10.246, 9.765], [8.411, 7.38, 8.019], [0.617, 9.443, 9.924], [9.509, 10.341, 11.727], [0.613, 2.11, 10.086], [0.404, 7.352, 8.416], [8.251, 6.157, 5.697], [1.647, 2.975, 7.495], [6.047, 0.08, 6.13], [3.05, 8.318, 12.045], [5.942, 1.275, 8.467], [7.295, 3.459, 11.469], [10.173, 9.781, 5.872], [6.049, 10.395, 9.35], [8.738, 3.546, 5.712], [4.238, 1.611, 12.326], [0.667, 8.96, 8.437], [4.354, 2.932, 14.521], [1.547, 9.101, 12.204], [2.069, 4.965, 15.831], [7.372, 7.129, 17.392], [1.984, 4.791, 21.625], [8.981, 4.785, 21.631], [0.232, 0.65, 21.334], [0.237, 7.375, 22.727], [7.208, 8.436, 19.006], [5.454, 9.792, 19.469], [7.235, 5.9, 21.347], [9.03, 0.604, 17.712], [7.235, 0.651, 21.34], [5.486, 6.231, 23.158], [0.216, 3.371, 21.143], [3.733, 2.122, 22.726], [0.197, 9.849, 17.424], [1.982, 0.982, 23.144], [1.928, 4.521, 19.44], [5.48, 3.419, 23.111], [1.928, 9.797, 19.382], [1.992, 8.675, 23.09], [3.751, 8.624, 21.138], [0.228, 2.123, 22.726], [1.962, 1.983, 19.334], [3.742, 7.377, 22.726], [2.0, 1.015, 15.592], [8.987, 8.672, 23.104], [8.963, 7.301, 19.379], [1.988, 6.235, 23.15], [1.975, 3.421, 23.093], [5.487, 10.036, 21.622], [0.245, 8.47, 19.026], [8.983, 0.977, 23.151], [3.736, 0.651, 21.332], [5.492, 8.673, 23.101], [7.238, 3.07, 19.077], [3.674, 8.492, 18.941], [5.486, 4.786, 21.634], [2.014, 7.278, 19.373], [3.688, 3.278, 19.017], [0.082, 6.47, 14.774], [2.597, 2.972, 15.428], [5.478, 0.976, 23.149], [3.801, 10.202, 17.665], [0.222, 7.083, 17.528], [7.231, 2.123, 22.733], [5.472, 1.943, 18.694], [8.982, 10.036, 21.624], [5.557, 0.701, 16.017], [8.99, 6.229, 23.155], [3.741, 3.372, 21.145], [0.639, 3.339, 14.617], [3.739, 5.899, 21.342], [1.904, 0.7, 17.718], [0.166, 1.872, 17.452], [5.505, 4.404, 19.5], [8.932, 1.94, 19.301], [8.974, 3.42, 23.109], [7.229, 3.37, 21.148], [1.985, 10.04, 21.618], [9.03, 9.799, 19.396], [0.233, 5.897, 21.341], [5.665, 5.72, 17.691], [0.206, 4.596, 17.435], [0.222, 3.154, 19.037], [9.152, 4.539, 19.521], [8.468, 10.566, 15.437], [3.341, 7.424, 17.19], [2.024, 5.916, 17.846], [5.407, 7.304, 19.017], [0.231, 8.622, 21.141], [7.239, 7.376, 22.733], [9.014, 5.913, 17.939], [7.241, 8.621, 21.143], [7.35, 2.481, 14.479], [7.137, 10.098, 17.75], [6.01, 4.692, 15.901], [7.355, 4.678, 17.95], [3.819, 4.897, 17.793], [9.63, 8.421, 15.34], [6.906, 0.804, 14.926], [5.897, 3.668, 12.297], [3.118, 2.455, 17.242], [8.83, 4.735, 15.742], [7.413, 3.656, 15.846], [1.512, 10.04, 14.274], [0.179, 4.848, 15.469], [6.267, 0.156, 13.364], [7.725, 2.347, 17.091], [5.476, 0.366, 17.807], [2.045, 7.452, 15.301], [9.922, 1.562, 14.647]]}, "run_times": ["melt and quench of 2 cells with the learned potential PET-MAD, 64 runs (162 atoms): 2,078 to 6,622 s each on 4 vCPUs (AMD EPYC, Intel Xeon).", "r²SCAN relaxation, 127 runs (162 atoms): 109 to 910 s each on 16 vCPUs (AMD EPYC, Intel Xeon).", "HSE06 single point, 3 runs (162 atoms): 580 to 706 s each on 16 vCPUs (AMD EPYC)."]}